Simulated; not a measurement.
{"formula": "RbMgAsO4·6H2O", "space_group": "Pmn2_1", "property": "electronic permittivity and Born charges", "method": {"name": "HSE06 perturbation theory, with the ions held, on the structure from r²SCAN+rVV10", "program": "dft", "known_error": "In our tests of HSE06 on 19 crystals without moments, the electronic permittivity was typically 2% from the measured one, and at worst 35% too low, but no tested crystal was molecular or hydrogen-bonded."}, "notes": ["The indices and the reflectance, at normal incidence, hold well below the gap and above the vibrations, and the polarisability is by Clausius and Mossotti's relation. A single permittivity is a mean over directions, and the single index and the reflectance follow from the mean electronic permittivity. The principal indices are listed lowest first, and the birefringence is their spread.", "Tensors have x along a and y in the plane of a and b, and a Born tensor is that of the atom at its site's listed position, with a row for each direction of the field. An element's sites are numbered in the structure's order.", "The structure's stability wasn't tested in HSE06.", "The remaining notes are on the crystal's structure and ground state.", "The gap in r²SCAN+rVV10 is typically 20 to 30% too narrow, by our tests."], "values": {"electronic_permittivity": 2.27, "refractive_index": 1.51, "principal_refractive_indices": [1.506, 1.508, 1.508], "birefringence": 0.002, "reflectance_below_the_gap": 0.041, "electronic_polarisability_Å3_per_formula_unit": 17.1, "electronic_permittivity_tensor": [[2.27, 0, 0], [0, 2.27, 0], [0, 0, 2.27]], "born_charges_e": [{"site": "Rb", "mean": 1.23, "tensor": [[1.21, 0, 0], [0, 1.23, -0.05], [0, -0.08, 1.26]]}, {"site": "Mg", "mean": 2.05, "tensor": [[2.1, 0, 0], [0, 2.09, 0.03], [0, -0.06, 1.96]]}, {"site": "H1", "mean": 0.53, "tensor": [[0.39, 0, 0], [0, 0.63, 0.33], [0, 0.35, 0.58]]}, {"site": "H2", "mean": 0.72, "tensor": [[0.31, 0, 0], [0, 0.24, -0.26], [0, -0.08, 1.61]]}, {"site": "H3", "mean": 0.71, "tensor": [[1.26, 0.48, -0.51], [0.32, 0.42, -0.09], [-0.38, -0.12, 0.43]]}, {"site": "H4", "mean": 0.68, "tensor": [[0.86, 0.39, 0.4], [0.36, 0.54, 0.29], [0.53, 0.42, 0.64]]}, {"site": "H5", "mean": 0.69, "tensor": [[0.89, 0.53, 0.26], [0.68, 0.79, 0.3], [0.2, 0.19, 0.38]]}, {"site": "H6", "mean": 0.68, "tensor": [[0.29, -0.14, -0.24], [-0.08, 0.47, 0.42], [-0.12, 0.41, 1.28]]}, {"site": "H7", "mean": 0.7, "tensor": [[0.34, -0.36, -0.09], [-0.25, 1.39, 0.27], [-0.04, 0.18, 0.36]]}, {"site": "As", "mean": 3.08, "tensor": [[3.18, 0, 0], [0, 3.1, 0.06], [0, -0.02, 2.96]]}, {"site": "O1", "mean": -1.36, "tensor": [[-1.84, 0, 0], [0, -1.19, -0.02], [0, 0.01, -1.05]]}, {"site": "O2", "mean": -1.63, "tensor": [[-1.45, 0, 0], [0, -1.3, -0.24], [0, -0.33, -2.15]]}, {"site": "O3", "mean": -1.74, "tensor": [[-1.45, 0, 0], [0, -2.09, 0.22], [0, 0.21, -1.67]]}, {"site": "O4", "mean": -1.18, "tensor": [[-0.87, 0, 0], [0, -1.05, 0.04], [0, -0.04, -1.62]]}, {"site": "O5", "mean": -1.74, "tensor": [[-1.99, 0.31, 0.07], [0.4, -1.75, -0.24], [0.07, -0.32, -1.49]]}, {"site": "O6", "mean": -1.31, "tensor": [[-1.24, -0.03, 0.23], [-0.22, -1.67, 0.02], [0.16, -0.01, -1.0]]}, {"site": "O7", "mean": -1.26, "tensor": [[-1.21, -0.1, 0.27], [-0.12, -1.03, -0.07], [0.27, 0.02, -1.55]]}]}, "structure": {"cell": {"a": 6.858, "b": 6.162, "c": 11.398}, "sites": [["Rb", "2a", 0, 0.1627, 0.01], ["Mg", "2a", 0, 0.1069, 0.3526], ["H", "2a", 0, 0.6564, 0.3855], ["H", "2a", 0, 0.7729, 0.5117], ["H", "4b", 0.1153, 0.4863, 0.235], ["H", "4b", 0.1776, 0.6998, 0.9221], ["H", "4b", 0.1773, 0.9076, 0.7052], ["H", "4b", 0.204, 0.2805, 0.5396], ["H", "4b", 0.2409, 0.8541, 0.2194], ["As", "2a", 0, 0.5219, 0.7174], ["O", "2a", 0, 0.4213, 0.2757], ["O", "2a", 0, 0.5493, 0.8642], ["O", "2a", 0, 0.7701, 0.6523], ["O", "2a", 0, 0.7968, 0.4249], ["O", "4b", 0.2037, 0.3916, 0.6723], ["O", "4b", 0.2092, 0.0081, 0.2355], ["O", "4b", 0.2233, 0.2087, 0.4626]], "relaxed_in": "r²SCAN+rVV10", "starting_structure": "a calculated one from the Materials Project"}, "ground_state": {"method": "r²SCAN+rVV10", "program": "dft", "energy_above_hull_meV_per_atom": 0, "magnetic_order": "none"}, "notes_on_the_results": {"notes": ["Light that passes straight through the layers has indices of 1.506 and 1.508, which differ by 0.002."]}, "run_times": {"this_property": ["HSE06 single point (50 atoms, 8 k-points): 26 s on 16 vCPUs (Intel Xeon).", "HSE06 DFPT permittivity and Born charges with their ground state (50 atoms, 8 k-points, further k-points of its own for the field's response): 87 s on 16 vCPUs (AMD EPYC).", "Together these used 30 vCPU-minutes."]}}